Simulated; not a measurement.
{"title": "GaCl₃(g) → GaCl₂* + Cl*, at the two atoms of one dimer (bare In and bare P) on InP(001)-2×4 with mixed dimers", "sort": "dissociative adsorption", "process": "epitaxy on InP from the vapour, or its doping, pretreatment or contamination", "equation": "GaCl₃(g) → GaCl₂* + Cl*", "surface": "InP(001)-2×4 with mixed dimers: one In–P dimer on a whole layer of paired In atoms. It is clean. The site is the two atoms of one dimer (In and P), which are bare. In the equation, * marks a group on the surface.", "molecules": ["gallium trichloride"], "series": [{"series": "dissociative adsorption, as the reaction changes (crystal: InP; face: (001)-2×4 with mixed dimers; cover of the other sites: none; at the two atoms of one dimer (bare In and bare P))", "what_changes": "the reaction", "here": "GaCl₃(g) → GaCl₂* + Cl*"}, {"series": "dissociative adsorption, as the crystal changes (reaction: GaCl₃(g) → GaCl₂* + Cl*; face: (001)-2×4 with mixed dimers; cover of the other sites: none; site: the two atoms of one dimer)", "what_changes": "the crystal", "here": "InP, at the two atoms of one dimer (bare In and bare P)"}, {"series": "dissociative adsorption, as the face changes (reaction: GaCl₃(g) → GaCl₂* + Cl*; crystal: InP; cover of the other sites: none)", "what_changes": "the face", "here": "(001)-2×4 with mixed dimers, at the two atoms of one dimer (bare In and bare P)"}], "method": {"slab": "The slab has 7 atomic layers, and was built at the bulk's r²SCAN+rVV10 lattice constants. Its lowest two layers are held, as is the underside's ending of H on three dangling bonds in four. The top's reconstruction and cover were chosen, and weren't tested against others. For this record DFT relaxed all but the 56 held atoms of the slab's 124 (In₅₀P₅₀H₂₄), in a periodic cell of 16.65 by 16.65 Å at 90° (2.77 nm²) that is 25 Å high.", "dft": "Plane-wave PAW DFT in our DFT code, with a cutoff of 510 eV (around which the plane waves fade out), the single k-point (0.25, 0.25), Gaussian smearing of 0.02 eV and a dipole correction. Each gas is one molecule in a box, at the same cutoff. Structures were converged on r²SCAN+rVV10's own forces, to 0.03 eV/Å unless a doubt says otherwise, by our optimiser, in which a learned potential only chooses the next point. Each energy is then a single point with a search for lower electronic states, magnetic ones included. The values in HSE06-D3(BJ), rev-vdW-DF2, RPBE and ωB97M-V are such single points on r²SCAN+rVV10's structures, and not those methods' own minima or saddles. RPBE has no dispersion term, so can put a state that dispersion binds, as it does a large adsorbed molecule, far too high.", "search": "Paths were searched with the potential PET-MAD (PET-MAD-S 1.6, learned from r²SCAN without spin), with D3(BJ) added. From 2 choices of reacting atoms it relaxed 110 poses with the bonds half made, tried to climb from 16 of them to saddles, and drove the bonds from 10 other starts, and found 13 paths, repeats included. The choices were of these sorts: GaCl₂ goes to the In atom and Cl to the P atom; GaCl₂ goes to the P atom and Cl to the In atom. One of the lowest paths was then tried in DFT. Each saddle has a negative curvature in DFT, and was followed down on both sides. A lower path, or another reaction altogether, may exist. Any barrier between the gas and the path's start wasn't searched for in DFT.", "zero_point_terms": "They are harmonic, from the vibrations of 10 atoms at and around the reacting bonds, with all the others held. Each is for r²SCAN+rVV10's own states, and needn't suit a method whose value is between others."}, "known_errors": ["This sort of step missed our check against measurements. Against 3 measured activation energies of hydrides' and HCl's sticking on Si(001) and Ge(001), with zero-point terms added and the lowest of our mechanisms for each, r²SCAN+rVV10 was off by 0.33 eV on average (98% of their mean size), and too low in each. On the same structures the error was 0.26 eV (77%) in HSE06-D3(BJ), 0.21 eV (62%) in rev-vdW-DF2, 0.19 eV (57%) in RPBE. An apparent activation energy of sticking is only a rough measure of the saddle's energy from the gas.", "In 94 random steps of this kind, a second search with two to four times the tries found a path more than 0.1 eV lower, or one with no barrier, in 6, where barriers averaged 1.0 eV. Six slower ones hadn't ended, and neither search can find a mechanism that wasn't among its routes.", "On our structures, mostly of non-metals, VASP's single points repeated 133 of r²SCAN+rVV10's barriers to 0.008 eV on average (1% of their mean size), and 159 reaction energies to 0.012 eV (1%). A finer k-mesh moved such values by under 0.01 eV on average (under 1%), and by 0.17 eV at most.", "Energies are electronic ones, extrapolated to no smearing, with no zero-point, thermal or entropy terms and no spin–orbit coupling. They hold for this slab and coverage, and the slab's size wasn't varied for this case."], "doubts": ["Some of these results are doubtful; see the notes after them."], "reacting_bonds": {"site_and_mechanism": "GaCl₂ goes to the P atom and Cl to the In atom", "bonds_to_form": ["Ga125–P3", "Cl126–In2"], "bonds_to_break": ["Ga125–Cl126"]}, "outcome": "One saddle was found on the path.", "values": [{"quantity": "barrier", "definition": "The energy of the saddle less that of the path's start.", "eV": {"r²SCAN+rVV10": 0.44, "HSE06-D3(BJ)": 0.38, "rev-vdW-DF2": 0.34, "RPBE": 0.32, "ωB97M-V": 0.4}, "agreement": "The slab's 4 methods with dispersion span 0.10 eV, or 23% of r²SCAN+rVV10's value.", "zero_point_term_to_add_eV": {"r²SCAN+rVV10": -0.01}}, {"quantity": "saddle's energy from the gas", "definition": "The energy of the saddle less that of the reactants apart. It's negative where the saddle lies below the gas's level.", "eV": {"r²SCAN+rVV10": -1.67, "HSE06-D3(BJ)": -1.89, "rev-vdW-DF2": -1.49, "RPBE": -0.99, "ωB97M-V": -1.72}, "agreement": "The slab's 4 methods with dispersion agree on the sign, and span 0.40 eV, or 24% of r²SCAN+rVV10's value. RPBE, without dispersion, has the same sign as r²SCAN+rVV10.", "zero_point_term_to_add_eV": {"r²SCAN+rVV10": 0.01}}, {"quantity": "reverse barrier", "definition": "The energy of the saddle less that of the path's end.", "eV": {"r²SCAN+rVV10": 0.0, "HSE06-D3(BJ)": 0.01, "rev-vdW-DF2": 0.0, "RPBE": -0.03, "ωB97M-V": 0.01}, "agreement": "The slab's 4 methods with dispersion span 0.01 eV.", "zero_point_term_to_add_eV": {"r²SCAN+rVV10": 0.0}}, {"quantity": "largest rise", "definition": "Each method's own largest rise from one state to a later one, between the reactants and the products, among the states that it calculated. In r²SCAN+rVV10 it's from the path's start to the saddle.", "eV": {"r²SCAN+rVV10": 0.44, "HSE06-D3(BJ)": 0.38, "rev-vdW-DF2": 0.34, "RPBE": 0.35, "ωB97M-V": 0.4}, "agreement": "The slab's 4 methods with dispersion span 0.10 eV, or 23% of r²SCAN+rVV10's value.", "zero_point_term_to_add_eV": {"r²SCAN+rVV10": -0.01}}, {"quantity": "adsorption energy", "definition": "The energy of the path's start less that of the reactants apart. It's negative where the gas binds, before it reacts. Only places near the reacting sites were searched.", "eV": {"r²SCAN+rVV10": -2.11, "HSE06-D3(BJ)": -2.27, "rev-vdW-DF2": -1.83, "RPBE": -1.31, "ωB97M-V": -2.12}, "agreement": "The slab's 4 methods with dispersion agree on the sign, and span 0.44 eV, or 21% of r²SCAN+rVV10's value. RPBE, without dispersion, has the same sign as r²SCAN+rVV10.", "zero_point_term_to_add_eV": {"r²SCAN+rVV10": 0.02}}, {"quantity": "reaction energy", "definition": "The energy of the path's end less that of the reactants apart. It's negative where the step releases energy. The product is the minimum in which this path ends, and may not be the lowest.", "eV": {"r²SCAN+rVV10": -1.67, "HSE06-D3(BJ)": -1.9, "rev-vdW-DF2": -1.49, "RPBE": -0.96, "ωB97M-V": -1.74}, "agreement": "The slab's 4 methods with dispersion agree on the sign, and span 0.41 eV, or 25% of r²SCAN+rVV10's value. RPBE, without dispersion, has the same sign as r²SCAN+rVV10.", "zero_point_term_to_add_eV": {"r²SCAN+rVV10": 0.01}}], "rate_constants": {"about": "log₁₀ of rates in s⁻¹ over one saddle at one site, by harmonic transition-state theory. Each takes its method's energies, and r²SCAN+rVV10's quantum vibrations of the atoms that the zero-point terms cover, with those under 50 cm⁻¹ raised to that. The spread is that of the methods with dispersion. It isn't the whole error, since tunnelling, other paths, anharmonic motion and the other atoms' entropy are left out. None is given where a barrier is too low for the theory, or from a molecule that the method binds by under 3kT. They haven't been checked against measurements, and aren't rates of growth or etching.", "tables": [{"of": "From the path's start over the saddle. The molecule can desorb instead, so this doesn't rank gases by how readily they react.", "rates": [{"celsius": 400, "log10_per_second": {"r²SCAN+rVV10": 9.8, "HSE06-D3(BJ)": 10.2, "rev-vdW-DF2": 10.5, "RPBE": 10.7, "ωB97M-V": 10.1}, "spread_in_decades": 0.7}, {"celsius": 550, "log10_per_second": {"r²SCAN+rVV10": 10.4, "HSE06-D3(BJ)": 10.7, "rev-vdW-DF2": 11.0, "RPBE": 11.1, "ωB97M-V": 10.7}, "spread_in_decades": 0.6}, {"celsius": 700, "log10_per_second": {"r²SCAN+rVV10": 10.8, "HSE06-D3(BJ)": 11.1, "rev-vdW-DF2": 11.3, "RPBE": 11.4, "ωB97M-V": 11.0}, "spread_in_decades": 0.5}]}]}, "states": {"about": "All of these are r²SCAN+rVV10's, unless a key names another method. An atom's number is its place in the cell, and a bonded neighbour is any atom within about 1.3 times the sum of the covalent radii, which at a saddle can be a mere contact. Energies count from the surface before the step, with any arriving gas far away. An imaginary wavenumber is from DFT's curvature along a direction that the optimiser's model gave, so its size is a lower limit. A slab's gap and edges are those of the whole thin slab at its k-points, surface states and underside included, so they aren't the material's own. Those points omit Γ, so they can overstate even the slab's gap, and serve only to compare states. Where a molecule has no bound empty level, its LUMO is a state of its box. The dipole is the whole cell's, and is positive where its positive end is on top.", "in_order": [{"state": "the surface before the step", "is": "a minimum", "bonded_neighbours_Å": {"In2": "P3 2.56, In11 2.82, In10 2.82", "P3": "In15 2.56, In14 2.56, In2 2.56"}, "bader_charges_e": {"In2": 0.45, "P3": -0.83}, "gap_eV": {"r²SCAN+rVV10": 1.38, "HSE06-D3(BJ)": 1.7}, "band_edges_from_the_vacuum_eV": {"r²SCAN+rVV10": {"highest_filled": -4.67, "lowest_empty": -3.29}, "HSE06-D3(BJ)": {"highest_filled": -4.77, "lowest_empty": -3.07}}, "dipole_e_Å": 0.25}, {"state": "the arriving gas", "is": "a molecule of GaCl₃", "lengths_Å": {"Ga125–Cl126": 2.1}, "bonded_neighbours_Å": {"Ga125": "Cl126 2.10, Cl127 2.10, Cl128 2.10", "Cl126": "Ga125 2.10"}, "bader_charges_e": {"Ga125": 1.61, "Cl126": -0.54}, "homo_lumo_gap_eV": {"r²SCAN+rVV10": 5.66, "HSE06-D3(BJ)": 6.6}}, {"state": "the path's start", "is": "a minimum", "energy_eV": -2.11, "lengths_Å": {"Ga125–P3": 2.31, "Cl126–In2": 2.62, "Ga125–Cl126": 2.36}, "bonded_neighbours_Å": {"In2": "Cl126 2.62, P3 2.63, In11 2.82, In10 2.82", "P3": "Ga125 2.31, In15 2.57, In14 2.57, In2 2.63", "Ga125": "Cl127 2.16, Cl128 2.16, Cl126 2.36, P3 2.31", "Cl126": "Ga125 2.36, In2 2.62"}, "bader_charges_e": {"In2": 0.61, "P3": -0.94, "Ga125": 1.46, "Cl126": -0.62, "sum over the atoms from the gas": -0.41}, "gap_eV": {"r²SCAN+rVV10": 1.38, "HSE06-D3(BJ)": 1.73}, "dipole_e_Å": -0.78}, {"state": "the saddle", "is": "a saddle", "energy_eV": -1.67, "lengths_Å": {"Ga125–P3": 2.24, "Cl126–In2": 2.39, "Ga125–Cl126": 3.98}, "angles_deg": {"Cl126–Ga125–P3": 69, "Ga125–Cl126–In2": 79}, "imaginary_wavenumber_per_cm": 18, "bonded_neighbours_Å": {"In2": "Cl126 2.39, P3 2.75, In11 2.84, In10 2.84", "P3": "Ga125 2.24, In15 2.60, In14 2.60, In2 2.75", "Ga125": "Cl128 2.14, Cl127 2.14, P3 2.24", "Cl126": "In2 2.39"}, "bader_charges_e": {"In2": 0.72, "P3": -0.89, "Ga125": 1.3, "Cl126": -0.65, "sum over the atoms from the gas": -0.54}, "gap_eV": {"r²SCAN+rVV10": 1.36, "HSE06-D3(BJ)": 1.7}, "dipole_e_Å": -0.67}, {"state": "the path's end", "is": "a minimum", "energy_eV": -1.67, "lengths_Å": {"Ga125–P3": 2.23, "Cl126–In2": 2.38, "Ga125–Cl126": 4.37}, "bonded_neighbours_Å": {"In2": "Cl126 2.38, P3 2.79, In11 2.83, In10 2.84", "P3": "Ga125 2.23, In15 2.60, In14 2.60, In2 2.79", "Ga125": "Cl127 2.14, Cl128 2.15, P3 2.23", "Cl126": "In2 2.38"}, "bader_charges_e": {"In2": 0.72, "P3": -0.88, "Ga125": 1.29, "Cl126": -0.65, "sum over the atoms from the gas": -0.56}, "gap_eV": {"r²SCAN+rVV10": 1.35, "HSE06-D3(BJ)": 1.7}, "dipole_e_Å": -0.63}]}, "structures": {"about": "Positions in Å of the reacting groups and the atoms that hold them, with the vacuum along +z. The slab is periodic in its plane, so two bonded atoms may be printed a cell apart. The minima and saddles are r²SCAN+rVV10's.", "the path's start": "In2 8.39 7.23 15.76; P3 8.39 9.83 15.44; In10 6.07 6.27 14.46; In11 10.71 6.31 14.45; In14 6.25 10.36 14.11; In15 10.53 10.34 14.10; Ga125 8.41 10.14 17.72; Cl126 8.39 7.86 18.30; Cl127 6.60 11.00 18.53; Cl128 10.25 10.96 18.51", "the saddle": "In2 8.40 7.09 15.99; P3 8.39 9.78 15.42; In10 6.13 6.28 14.48; In11 10.66 6.32 14.46; In14 6.25 10.35 14.07; In15 10.53 10.33 14.06; Ga125 8.43 11.17 17.16; Cl126 8.40 7.38 18.37; Cl127 6.66 12.11 17.92; Cl128 10.24 11.97 17.97", "the path's end": "In2 8.40 7.04 16.00; P3 8.39 9.77 15.46; In10 6.12 6.29 14.47; In11 10.66 6.32 14.45; In14 6.26 10.35 14.07; In15 10.51 10.32 14.06; Ga125 8.46 11.34 17.05; Cl126 8.40 7.18 18.37; Cl127 6.72 12.31 17.84; Cl128 10.30 12.24 17.69"}, "notes_on_the_results": {"doubts": ["At the saddle none of the step's own bonds is clearly forming or breaking: each is either well beyond a bond's length or little changed by the unstable mode, in which Cl128 moves most. So it's either a very loose saddle or that of another motion on the way, such as a group's turning. Values that rest on it are this path's, and a better path may lie lower."]}, "run_times": ["relaxations with the learned potential PET-MAD and D3(BJ) (124 atoms): 37 s on 8 vCPUs (AMD EPYC).", "search for the step's paths with the learned potential PET-MAD and D3(BJ) (128 atoms): 2,062 s on 16 vCPUs (AMD EPYC).", "r²SCAN+rVV10 relaxation in our DFT code, with the learned potential PET-MAD choosing the steps, 4 runs (124 to 128 atoms): 89 to 263 s each on 16 vCPUs (AMD EPYC, Intel Xeon).", "r²SCAN+rVV10 single point in our DFT code, with a search for lower electronic states, 7 runs (124 to 128 atoms): 170 to 503 s each on 16 vCPUs (AMD EPYC, Intel Xeon).", "r²SCAN+rVV10 relaxation of a molecule in our DFT code, with the learned potential PET-MAD choosing the steps (4 atoms): 15 s on 8 vCPUs (AMD EPYC).", "r²SCAN+rVV10 single point of a molecule in our DFT code, with a search for lower electronic states (4 atoms): 17 s on 8 vCPUs (AMD EPYC).", "r²SCAN+rVV10 search for saddles and their ends in our DFT code, with the learned potential PET-MAD choosing the steps (128 atoms): 574 s on 16 vCPUs (AMD EPYC).", "rev-vdW-DF2 single point of a molecule in our DFT code, with a search for lower electronic states (4 atoms): 13 s on 8 vCPUs (AMD EPYC).", "RPBE single point of a molecule in our DFT code, with a search for lower electronic states (4 atoms): 8 s on 8 vCPUs (AMD EPYC).", "HSE06-D3(BJ) single point of a molecule in our DFT code, with a search for lower electronic states (4 atoms): 15 s on 8 vCPUs (AMD EPYC).", "ωB97M-V single point of a molecule in our DFT code, with a search for lower electronic states (4 atoms): 29 s on 8 vCPUs (AMD EPYC).", "rev-vdW-DF2 single point in our DFT code, with a search for lower electronic states (124 atoms): 547 s on 16 vCPUs (Intel Xeon).", "RPBE single point in our DFT code, with a search for lower electronic states (124 atoms): 183 s on 16 vCPUs (Intel Xeon).", "HSE06-D3(BJ) single point in our DFT code, with a search for lower electronic states (124 atoms): 882 s on 16 vCPUs (AMD EPYC 9R45).", "a run of our DFT code that needed more memory, 2 runs (124 to 128 atoms): 896 to 1,046 s each on 16 vCPUs (AMD EPYC).", "ωB97M-V single point in our DFT code, with a search for lower electronic states (124 atoms): 3,692 s on 32 vCPUs (Intel Xeon).", "rev-vdW-DF2 single points on 3 structures in our DFT code, with a search for lower electronic states (128 atoms): 838 s on 16 vCPUs (Intel Xeon).", "RPBE single points on 3 structures in our DFT code, with a search for lower electronic states (128 atoms): 878 s on 16 vCPUs (Intel Xeon).", "HSE06-D3(BJ) single points on 3 structures in our DFT code, with a search for lower electronic states (128 atoms): 7,849 s on 16 vCPUs (AMD EPYC 9755).", "ωB97M-V single points on 3 structures in our DFT code, with a search for lower electronic states (128 atoms): 9,640 s on 32 vCPUs (AMD EPYC 9755).", "r²SCAN+rVV10 force constants by finite differences in our DFT code, 4 runs (124 to 128 atoms): 1,475 to 2,177 s each on 16 vCPUs (AMD EPYC 9755, Intel Xeon, Intel Xeon 6975P-C).", "r²SCAN+rVV10 force constants by finite differences in our DFT code (4 atoms): 50 s on 8 vCPUs (AMD EPYC)."]}